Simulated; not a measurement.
{"formula": "Sr2Sn3O8", "space_group": "C2/m", "property": "refractive index and optical absorption", "method": {"name": "r²SCAN by independent particles, moved to HSE06's gap, without excitons, local fields, phonons or spin–orbit coupling", "program": "dft", "known_error": "In our tests on 54 crystals with direct gaps over 1.2 eV, it missed the refractive index measured below the gap by 3% on average, while Abbe numbers were about a quarter too high, and absorption near the edge was often only half the measured."}, "notes": ["The remaining notes are on the crystal's structure and ground state.", "The gap in r²SCAN is typically 20 to 30% too narrow, by our tests."], "values": {"refractive_index_at_long_wavelengths": 1.82, "electronic_permittivity": 3.3, "refractive_index_at_589_nm": 1.84, "refractive_index_at_589_nm_by_polarisation": {"nearly perpendicular to the bc plane": 1.82, "at 9° from c": 1.85, "along b": 1.86}, "birefringence_at_long_wavelengths": 0.042, "birefringence_at_589_nm": 0.045, "abbe_number": 39, "onset_of_direct_absorption_at_1_per_μm_eV": 4.56, "onset_above_band_gap_eV": 0.45, "onset_of_direct_absorption_at_10_per_μm_eV": 5.31, "direct_absorption_at_589_nm_per_μm": 0, "efficiency_of_an_ideal_solar_cell_0.5_μm_thick_by_direct_absorption_percent": 0.0}, "structure": {"cell": {"a": 11.925, "b": 6.432, "c": 5.405, "beta": 110.43}, "sites": [["Sr", "4i", 0.2804, 0, 0.8384], ["Sn", "2a", 0, 0, 0], ["Sn", "4h", 0, 0.2609, 0.5], ["O", "4i", 0.0965, 0, 0.4083], ["O", "4i", 0.3932, 0, 0.5375], ["O", "8j", 0.1012, 0.2183, 0.8915]], "relaxed_in": "r²SCAN", "starting_structure": "a guess, made by putting other elements into a structure that a learned potential had relaxed, and scaling its cell"}, "ground_state": {"method": "r²SCAN", "program": "dft", "energy_above_hull_meV_per_atom": 20, "magnetic_order": "none"}, "notes_on_the_results": {"notes": ["Every transition is moved up by 1.05 eV, which makes the least direct gap 4.48 eV, as in HSE06. The band gap in HSE06 is 4.10 eV, and without phonons nothing is absorbed between the two.", "The transition across r²SCAN's least direct gap, at Γ, is allowed: its Kane energy 2|p|²/m is 1.16 eV, as a mean over polarisations. That is summed over the 3 transitions within about 0.03 eV of the lowest. Another strong transition lies only 0.09 eV higher, and isn't counted.", "Some polarisation reaches 1 per μm at 4.51 eV, and at 4.67 eV all of them do, a spread of 0.17 eV. The first polarisation lies along b and the last at 27° from c, 90° apart.", "Up to 11 eV, the mean ε₂, smoothed, has a peak of 4.5 at 9.9 eV.", "The onsets share the error of HSE06's gap. In our tests on crystals other than halides to which it gave 4 to 6 eV, HSE06 missed 14 measured band gaps by 0.4 eV on average, nearly always too narrow, and 28 edges of absorption by as much, either way."]}, "run_times": {"this_property": ["HSE06 single point with band energies (13 atoms, 30 k-points, bands at 2 k-points): 11 s on 16 vCPUs (AMD EPYC).", "r²SCAN single point with independent-particle optics, 2 runs (13 atoms, 100 k-points): 14 s (1 k-point for the optics, 32 empty bands) and 2.7 min (52 empty bands) on 4 vCPUs (AMD EPYC).", "Together these used 15 vCPU-minutes."]}}